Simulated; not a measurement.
{"formula": "Nb", "space_group": "Im-3m", "property": "dilute substitutional solute", "of": {"solute": "W"}, "method": {"name": "r²SCAN supercell, relaxed in a fixed cell and corrected for its strain", "program": "dft", "known_error": "In pure non-magnetic metals, plain r²SCAN missed 22 measured heats of solution by 0.13 eV on average and up to 0.5, 32 changes of volume by 0.6 Å³ and up to 3.8, with transition metals' the worst, and 18 bindings with a vacancy by 0.07 eV and up to 0.2, and all three heats at saturation were 0.3 to 0.7 eV too high."}, "notes": ["One atom of W took the place of one of Nb in a supercell of 54 atoms that repeats every 9.9 Å, and the atoms were relaxed in the fixed cell.", "No site between the atoms was calculated. Each relaxation kept its starting symmetry, so a lower form with less would have been missed. Zero-point motion and the entropy of vibrations are left out."], "values": {"replaces": "Nb", "heat_of_solution_from_its_element_eV": -0.04, "heat_of_solution_at_saturation_eV": 0.08, "change_of_volume_Å3_per_solute_atom": -2.6, "strongest_binding_with_a_neighbouring_vacancy_eV": 0.09}, "structure": {"cell": {"a": 3.302}, "sites": [["Nb", "2a", 0, 0, 0]], "relaxed_in": "r²SCAN", "starting_structure": "a measured one from the Crystallography Open Database"}, "ground_state": {"method": "r²SCAN", "program": "dft", "energy_above_hull_meV_per_atom": 0, "magnetic_order": "none"}, "notes_on_the_results": {"notes": ["Its heat of solution is −0.04 eV, counted from bcc W (space group Im-3m), so dissolving it gives off heat. At saturation the heat is 0.08 eV, with a chemical potential, counted from the element at 0 K, of −0.12 eV for W, in equilibrium with solid NbW from OQMD. The higher that is, the less dissolves.", "Relaxing moves the nearest atoms: 14 Nb by 0.02 Å inwards on average. By the cell's stress and the host's bulk modulus, each atom of W would shrink the crystal by 2.6 Å³, or 15% of a mean atom's volume. The W has next to no moment.", "Its binding energy with a vacancy of Nb at 3.30 Å is 0.09 eV, so they attract. There the W moves 0.06 Å away from the empty site. With other neighbours it is −0.17 eV for Nb at 2.86 Å. Each is counted from the solute and the vacancy in cells of their own, with every cell corrected for its strain."]}, "run_times": {"this_property": ["Choice of a supercell: 4 s on 16 vCPUs (AMD EPYC).", "r²SCAN single point, 3 runs (1 atom, 6,912 k-points): 3 to 5 s each on 4 vCPUs (AMD EPYC), summing to 12 s.", "r²SCAN single point, 8 runs: from 23 s (53 atoms, 3×3×3 k-mesh, spin-polarised) to 86 s (53 atoms, 128 k-points) on 16 vCPUs (AMD EPYC), summing to 6.5 min.", "r²SCAN relaxation in a fixed cell, 8 runs (3×3×3 k-mesh): from 13 s (54 atoms, 3 steps) to 57 s (53 atoms, 7 steps) on 16 vCPUs (AMD EPYC), summing to 4.3 min.", "Together these used 2.9 vCPU-hours.", "Its runs, timed or not, include those on the perfect crystal, but not any shared ones behind its elements' energies and its competing phases."]}}